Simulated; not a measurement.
{"formula": "ScSe2", "space_group": "P-1", "property": "electric field gradients and quadrupole couplings", "method": {"name": "r²SCAN+rVV10", "program": "dft", "known_error": "In our tests on 74 crystals, 83 quadrupole couplings of various elements lay typically 10% from the measured ones, and within 25% four times in five, though small ones can be far off."}, "notes": ["The gradients are for atoms at rest. Vzz is the tensor's principal value of largest size. A coupling is the size of eQVzz/h, for the isotope's tabulated quadrupole moment Q (Stone, IAEA, INDC(NDS)-0833, 2021). A site's number counts its element's sites in the structure's order.", "The remaining notes are on the crystal's structure and ground state.", "The gap in r²SCAN+rVV10 is typically 20 to 30% too narrow, by our tests."], "values": {"sites": {"Sc": {"Vzz_1e21_V_per_m2": 1.39, "asymmetry": 0.76, "Vzz_axis": "at 28° to its shortest bond (to Se)", "isotope": "45Sc", "quadrupole_coupling_size_MHz": 7.38, "highest_NQR_line_MHz": 1.48}, "Se1": {"Vzz_1e21_V_per_m2": 4.29, "asymmetry": 0.16}, "Se2": {"Vzz_1e21_V_per_m2": 52.6, "asymmetry": 0.15}}}, "structure": {"cell": {"a": 3.852, "b": 5.966, "c": 7.122, "alpha": 69.81, "beta": 82.59, "gamma": 81.03}, "sites": [["Sc", "2i", 0.1973, 0.4657, 0.2272], ["Se", "2i", 0.2119, 0.7845, 0.8686], ["Se", "2i", 0.4061, 0.3044, 0.614]], "relaxed_in": "r²SCAN+rVV10", "starting_structure": "a calculated one from the Alexandria database"}, "ground_state": {"method": "r²SCAN+rVV10", "program": "dft", "energy_above_hull_meV_per_atom": 107, "magnetic_order": "none"}, "notes_on_the_results": {"notes": ["The remaining notes are on the crystal's structure and ground state.", "Another structure of this formula, one from Alexandria in space group C2/m, lies 53 meV per atom below the crystal."]}, "run_times": {"this_property": ["r²SCAN+rVV10 single point with electric field gradients (6 atoms, 300 k-points): 9 s on 16 vCPUs (AMD EPYC)."]}}